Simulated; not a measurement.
{"formula": "HfGa3", "space_group": "I4/mmm", "property": "electron–phonon coupling and superconductivity", "method": {"name": "Harmonic phonons and their coupling to the electrons by linear response in r²SCAN, without spin–orbit coupling, and then the isotropic Eliashberg equations, with an assumed μ* of 0.13, the conventional value (arXiv:cond-mat/9604124), which we take at the phonons' root mean square energy", "program": "dft", "known_error": "In our tests on 39 superconductors it gave 0.3 to 5.5 times the measured transition temperature, and typically 1.3 times, on 20 its λ was typically 1.5 times the value inferred from experiment, and a few metals that hardly superconduct, or don't, got transitions of up to 12 K."}, "notes": ["The mesh of phonons stands for a supercell 12 Å wide. The electrons' smearing of 0.4 eV, with which the phonons were calculated, can hide a weak charge-density wave. For the sums over the Fermi surface, the phonons and their coupling were interpolated onto a much denser mesh.", "A transition temperature of zero means that none was found down to 0.1 K."], "caution": "Some of these results are doubtful; see the notes after them.", "values": {"electron_phonon_coupling_lambda": 0.29, "lambda_by_the_element_that_moves": {"Hf": 0.07, "Ga": 0.22}, "three_lowest_branches_share_of_lambda_percent": 34, "most_strongly_coupled_share_of_the_zone_that_gives_half_of_lambda_percent": 42, "superconducting_temperature_K": 0.0, "superconducting_temperature_at_other_mu_star_K": {"0.10": 0, "0.16": 0}, "superconducting_temperature_anisotropic_K": 0.0, "sommerfeld_coefficient_with_phonon_enhancement_mJ_per_K2_per_mol_of_formula_units": 2.9, "states_of_both_spins_at_fermi_level_per_eV_per_atom": 0.24, "plasma_energy_eV": 5.6, "root_mean_square_fermi_speed_1e6_m_per_s": 0.91, "coupling_weighted_logarithmic_mean_phonon_energy_meV": 14, "coupling_weighted_root_mean_square_phonon_energy_meV": 17, "lambda_times_mean_square_phonon_energy_meV2": 81, "phonon_energy_below_which_half_of_lambda_lies_meV": 15, "highest_phonon_energy_meV": 29}, "structure": {"cell": {"a": 3.858, "c": 9.023}, "sites": [["Hf", "2a", 0, 0, 0], ["Ga", "2b", 0, 0, 0.5], ["Ga", "4d", 0, 0.5, 0.25]], "relaxed_in": "r²SCAN", "starting_structure": "a measured one from the Crystallography Open Database"}, "ground_state": {"method": "r²SCAN", "program": "dft", "energy_above_hull_meV_per_atom": 0, "magnetic_order": "none"}, "notes_on_the_results": {"notes": ["With an eighth of the points on the mesh for the Fermi surface, λ comes out within 1%. The full mesh's density of states is within 3% of the converged one. The phonons' own mesh wasn't refined. The phonons were calculated directly at none of the wavevectors that would double the primitive cell, so an instability there could be missed."]}, "run_times": {"this_property": ["r²SCAN single point (4 atoms, 147 k-points): 5 s on 4 vCPUs (AMD EPYC).", "r²SCAN relaxation (4 atoms, 576 k-points, 3 steps): 9 s on 4 vCPUs (AMD EPYC).", "r²SCAN relaxation (4 atoms, 3,200 k-points, 3 steps): 8 s on 16 vCPUs (AMD EPYC).", "r²SCAN DFPT electron–phonon coupling with its ground state, Boltzmann resistivity and Eliashberg equations (4 atoms, 9×9×9 k-mesh, 3×3×3 q-mesh, 22×22×22 fine k- and q-mesh): 12 min on 60 vCPUs (AMD EPYC).", "Together these used 12 vCPU-hours."]}}